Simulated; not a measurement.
{"formula": "ZrFeIr", "space_group": "Imma", "property": "magnetic ground state among collinear orders", "method": {"name": "r²SCAN", "program": "dft", "known_error": "On metals of V to Ni other than oxides and halides in our tests, it told rightly whether a magnet has a net moment or is an antiferromagnet in 82 of 96, made strong magnets' net moments 14% too large on average, and gave moments to 13 of 22 that have no magnetic order. Its competing phases and elements may have used any of our builds. Put on one zero, their energies agreed within 0.13 meV per atom in nine of ten, but about one magnetic run in fifty ended in another state."}, "notes": ["The moments are spins alone, and a site's is that within a sphere whose radius is about 0.4 of its atom's shortest bond.", "The values with spin–orbit coupling rest on a further run, with no atom moved and the spins started along c. All the others leave it out.", "r²SCAN puts the magnetic metals Cr, Fe and Co too low in energy beside many of their compounds, so one that has been made can seem unstable, most of all where that element is among its competing phases.", "Plain r²SCAN's moments in the antiferromagnetic metals that we tested were about right where the measured ones are large, but 1 to 2 μB too high where those are about 2 μB or less. Plain r²SCAN also gives moments, small or large, to many metals that have no magnetic order."], "caution": "Some of these results are doubtful; see the notes after them.", "structure": {"cell": {"a": 4.912, "b": 5.39, "c": 7.196}, "sites": [["Zr", "4e", 0, 0.25, 0.622], ["Fe", "4c", 0.25, 0.25, 0.25], ["Ir", "4a", 0, 0, 0]], "relaxed_in": "r²SCAN", "starting_structure": "a calculated one from the Open Quantum Materials Database"}, "values": {"magnetic_order": "antiferromagnetic", "kind_of_order_is_decided_in_this_method": true, "net_moment_μB_per_formula_unit": 0.0, "site_moments_μB": {"Zr": [0.07, -0.07], "Fe": [2.79, -2.79], "Ir": [0.29, -0.29, 0.0]}, "with_spin_orbit": {"sizes_of_spin_moments_μB": {"Fe": 2.79, "Ir": {"from": 0.0, "to": 0.29}}}, "without_it_on_the_same_k_points": {"sizes_of_spin_moments_μB": {"Fe": 2.8, "Ir": {"from": 0.0, "to": 0.3}}}, "list_of_orders": [{"order": "the ground state's order (spins opposed in none of the Fe–Fe pairs at 2.46 Å, half at 4.49 Å and all at 7.16 Å)", "energy_meV_per_magnetic_atom": -9.0}, {"order": "parallel spins", "energy_meV_per_magnetic_atom": 0}, {"order": "spins opposed in none of the Fe–Fe pairs at 2.46 Å, half at 4.49 Å and none at 7.16 Å", "energy_meV_per_magnetic_atom": 1.1}, {"order": "spins opposed in none of the Fe–Fe pairs at 2.46 Å, 1/4 at 4.49 Å and half at 7.16 Å", "energy_meV_per_magnetic_atom": 1.4}, {"order": "spins opposed in all of the Fe–Fe pairs at 2.46 Å, all at 4.49 Å and none at 7.16 Å", "energy_meV_per_magnetic_atom": 133}]}, "ground_state": {"method": "r²SCAN", "program": "dft", "energy_above_hull_meV_per_atom": 22}, "notes_on_the_results": {"notes": ["By their coarse meshes of k-points, the list's energies can be several meV off.", "Spins are parallel out to 2.46 Å, and opposed in half of the Fe–Fe pairs at 4.50 Å and in none at 4.91 Å. The spins form alternating (011) layers, 4.3 Å apart.", "This is the lowest state found from 12 collinear starts. The list's distances and energies, per Fe, are from rougher runs with fewer k-points, on the structure relaxed from parallel spins. With the two compared states relaxed and with the full k-points, this state lies 10.1 meV per Fe below parallel spins. The list leaves out further states, from +42 up.", "In its magnetic order, a distortion strains the crystal by up to 0.3%, which is averaged out in the structure that is given."]}}